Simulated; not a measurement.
{"formula": "Zr12AgZn3", "space_group": "P4/mmm", "property": "Bader charges", "method": {"name": "r²SCAN, with Bader's analysis of the density", "program": "our DFT code", "known_error": "In our tests on over 100 crystals, our DFT code's and VASP's mean charges of an element differed by 0.01 e in the median, and by about 0.3 e at most, in perchlorates, where our DFT code's match a calculation with all the electrons."}, "notes": ["Sites are numbered by element in the order of the structure's list, and are given only where an element's atoms differ by 0.05 e or more.", "A Bader charge is not an oxidation state: in a salt it's usually smaller, and in an alloy it also counts how the atoms share the space.", "Our own script averages the atoms' charges, and gives any maximum of the density on a bond between two like atoms of a non-metal or metalloid to those atoms.", "Electrons between the atoms, as in an electride, count as an atom's unless the density has a maximum there."], "values": {"mean_charges_e": {"Zr": 0.49, "Ag": -1.69, "Zn": -1.39}, "charges_of_unlike_sites_e": {"Zr1": 0.64, "Zr2": 0.45, "Zr3": 0.44, "Zr4": 0.5, "Zr5": 0.47}, "mean_basin_volumes_Å3": {"Zr": 19.6, "Ag": 26.3, "Zn": 22.8}}, "structure": {"cell": {"a": 4.353, "c": 17.449}, "sites": [["Zr", "1a", 0, 0, 0], ["Zr", "1b", 0, 0, 0.5], ["Zr", "2g", 0, 0, 0.2514], ["Zr", "4i", 0, 0.5, 0.1285], ["Zr", "4i", 0, 0.5, 0.3761], ["Ag", "1c", 0.5, 0.5, 0], ["Zn", "1d", 0.5, 0.5, 0.5], ["Zn", "2h", 0.5, 0.5, 0.2516]], "relaxed_in": "r²SCAN", "starting_structure": "a calculated one from the Alexandria database"}, "ground_state": {"method": "r²SCAN", "program": "our DFT code", "energy_above_hull_meV_per_atom": 60, "magnetic_order": "none"}, "run_times": {"this_property": ["Our DFT code, r²SCAN single point with Bader charges (16 atoms, 676 k-points): 20 s on 16 vCPUs (AMD EPYC)."]}}